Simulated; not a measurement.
{"molecule": "Hf(MeCp)(NMe2)3", "what": "How tris(dimethylamido)(methylcyclopentadienyl)hafnium ionises, takes up an electron and breaks into ions, in the gas", "formula": "C12H25HfN3", "ligands": {"MeCp": "methylcyclopentadienyl", "NMe2": "dimethylamido"}, "about": "Each species is calculated as one molecule in vacuum, in its lowest form found. Molecules are chosen to fill series, and some have never been made.", "series": ["The ions of Hf(NMe2)3X, in the gas", "The ions of Hf(MeCp)(NMe2)ₙ, in the gas", "Ions by the loss of X from Hf(NMe2)3X, in the gas", "Ions by the loss of MeCp from Hf(MeCp)(NMe2)ₙ, in the gas", "Ions by the loss of NMe2 from Hf(NMe2)3X, in the gas", "Ions by the loss of NMe2 from Hf(MeCp)(NMe2)ₙ, in the gas"], "method": {"program": "PySCF 2.15.1, with density fitting. Our own code converges most of its orbitals, by direct minimisation, moves the atoms, and does some of its sums in a faster order.", "structures": "Relaxed in ωB97X-D3(BJ) and def2-TZVP (def2-SVP on C and H past 12 atoms), with core potentials beyond Kr, and with diffuse s and p functions for an anion. Differences of its forces gave the harmonic vibrations. Hirshfeld's charges and spins rest on spherical, spin-restricted Hartree–Fock atoms in their ground configurations, with fractional fillings.", "search": "A neutral's shapes, conformers and spins were searched with the learned potential OrbMol-v2, and then with DFT. Each ion was relaxed in its likely spins, first in def2-SVP, from the neutral's structure, from forms that the potential proposed and, with up to 8 atoms, from stretched and bent ones. NMe2⁺ also started with a hydrogen moved on to the radical's N, O or S. An ion is given in the lowest form that any start reached, even if its bonds changed. Other isomers weren't searched for, and may lie lower.", "energies": "Differences of single points on those structures, with all electrons and scalar relativity (X2C), in x2c-TZVPPall with diffuse s, p and d functions (on H, x2c-TZVPall with a diffuse s). Each electronic state is the lowest found in ωB97X-D3(BJ), and the other methods start from it. Open shells are unrestricted, and so is a singlet where that was found to lower it. The main method is ωB97M-V, whose VV10 term is added after convergence, and B2GP-PLYP is a double hybrid. Each species has the spin that is lowest in ωB97M-V, unless all three other functionals put another lower. PBE0, and r²SCAN more so, tend to spread a hole or an extra electron too widely, which makes such ions too stable. An anion counts only if it holds its electron, in ωB97M-V and at its own structure, since the energy of one that doesn't depends on the basis.", "shared_terms": "Every method's value includes the same spin–orbit shift, from two-component X2C with Boettger's screening, in a split-valence basis, with 30% exact and 70% non-collinear Slater exchange, whose spin part is scaled where a transition metal's spin would otherwise change. In tests that scaling itself lowered a state by up to 0.14 eV (2% of an ionisation energy), and which states had it isn't recorded. The shift can also miss much of a degenerate level's lowering, which matters most in small radicals of heavy metals. Adiabatic values and thresholds are for 0 K, with the same unscaled zero-point energies. Vertical ones have none. An affinity is positive where the anion lies below the neutral.", "neutrals_whose_search_was_refined_in_PBE0-D3(BJ)_in_dft": ["Hf(MeCp)(NMe2)3", "Hf(NMe2)3", "MeCp", "Hf(MeCp)(NMe2)2", "NMe2"]}, "checks_against_measurements": ["On 24 measured vertical ionisation energies of transition metals' compounds (d⁰ and d¹⁰ halides and oxides, metallocenes and two carbonyls), ωB97M-V is off by a mean of 0.22 eV (2.3%), which passes the limit of 5% that was set beforehand, as do its trends. It had no case like this one, so this counts as unchecked.", "On 23 measured adiabatic ionisation energies of transition metals' compounds (small oxides, carbonyls, Cp compounds and three monofluorides), ωB97M-V is off by a mean of 0.22 eV (2.9%), which passes the limit of 5% that was set beforehand, as do its trends. It had no case like this one, so this counts as unchecked.", "On 16 measured thresholds of dissociative ionisation (of halomethanes, three hydrides and three carbonyls), ωB97M-V is off by a mean of 0.25 eV (2.1%), which passes the limit of 3% that was set beforehand, as do its trends. It had no case like this one, so this counts as unchecked.", "Vertical affinities and the other thresholds have no check of their own."], "check_of_the_search": "120 of these molecules, of up to 25 atoms, were drawn at random and calculated again from other starts, with twice the search. Of 63 main-group ones, 59 kept their ionisation energies and adiabatic affinity within 0.05 eV (about 0.5% of an ionisation energy), and in 1 a value changed by over 0.2 eV or only one search found the ion. Of 57 with a transition metal, 54 kept their ionisation energies and adiabatic affinity within 0.05 eV (about 0.5% of an ionisation energy), and in none a value changed by over 0.2 eV or only one search found the ion.", "check_in_a_second_code": "Psi4 1.11 repeated ωB97M-V's single points for 56 small molecules drawn at random, from its own first guess and with no search for the electronic state. Of 99 adiabatic ionisation energies and affinities, 88 agree within 0.02 eV (about 0.2% of an ionisation energy, or 1% of an affinity), and 9 differ by over 0.1 eV. In 8 of those Psi4's total energies are the higher, as they would be if it stopped in a higher state. The median difference is 0.3 meV. ", "doubts": ["Some of these results are doubtful; see the notes after them."], "ionisation": {"vertical_ionisation_energy": {"eV": {"ωB97M-V": 7.18, "PBE0-D3(BJ)": 6.77, "r²SCAN-D4": 6.52, "B2GP-PLYP-D3(BJ)": 7.12}, "agreement": "They agree on its sign, and span 0.66 eV (9% of ωB97M-V's).", "of_which_eV": {"spin–orbit": 0.0}}, "adiabatic_ionisation_energy": {"eV": {"ωB97M-V": 6.71, "PBE0-D3(BJ)": 6.5, "r²SCAN-D4": 6.37, "B2GP-PLYP-D3(BJ)": 6.66}, "agreement": "They agree on its sign, and span 0.34 eV (5% of ωB97M-V's).", "of_which_eV": {"zero-point": 0.01, "spin–orbit": 0.01}}, "the_ion's_relaxation_from_the_neutral's_structure_in_ωB97M-V_eV": -0.48, "the_orbital_that_is_emptied_in_ωB97M-V": {"percent_on": {"N 2p": 70, "H 1s": 16, "C 2p": 9}, "rms_radius_Å": 2.1, "without_that_electron_it_is_a": "doublet"}}, "attachment": {"notes": ["At the neutral's structure, Hf(MeCp)(NMe2)3⁻ isn't bound in these calculations, so no vertical affinity is given.", "The lowest form found of Hf(MeCp)(NMe2)3⁻ doesn't hold its electron in ωB97M-V."]}, "breaking": {"a_threshold_is": "The least energy that an electron has to bring, for two parts at rest in their lowest forms. An ion can appear later than that, since no barrier or rate of breaking is calculated, and attachment happens only at the molecule's resonances, which aren't calculated either. A negative threshold means that the step gives out energy. To break a bond into neutrals or an ion pair, an electron usually has to excite the molecule first, which can take several eV more than the energy given. Only the breaks that are listed were calculated, and another, such as one within a ligand or the loss of H2 or HX, may need less.", "breaks": [{"parts": [{"species": "Hf(NMe2)3", "name": "tris(dimethylamido)hafnium", "spins": {"Hf(NMe2)3": "doublet", "Hf(NMe2)3⁺": "singlet", "Hf(NMe2)3⁻": "singlet"}, "in_ωB97M-V_eV": {"adiabatic ionisation energy": 5.23, "adiabatic electron affinity": 0.11}}, {"species": "MeCp", "name": "methylcyclopentadienyl radical", "spins": {"MeCp": "doublet", "MeCp⁺": "triplet", "MeCp⁻": "singlet"}, "in_ωB97M-V_eV": {"adiabatic ionisation energy": 8.0, "adiabatic electron affinity": 1.6}}], "thresholds": [{"bond dissociation energy at 0 K": "Hf(MeCp)(NMe2)3 → Hf(NMe2)3 + MeCp", "eV": {"ωB97M-V": 4.42, "PBE0-D3(BJ)": 4.16, "r²SCAN-D4": 4.04, "B2GP-PLYP-D3(BJ)": 4.48}, "agreement": "They agree on its sign, and span 0.44 eV (10% of ωB97M-V's).", "of_which_eV": {"zero-point": -0.15, "spin–orbit": 0.03}}, {"dissociative ionisation": "e⁻ + Hf(MeCp)(NMe2)3 → Hf(NMe2)3⁺ + MeCp + 2 e⁻", "eV": {"ωB97M-V": 9.65, "PBE0-D3(BJ)": 9.4, "r²SCAN-D4": 9.29, "B2GP-PLYP-D3(BJ)": 9.65}, "agreement": "They agree on its sign, and span 0.36 eV (4% of ωB97M-V's).", "of_which_eV": {"zero-point": -0.08, "spin–orbit": 0.0}, "dissociation_energy_of_Hf(MeCp)(NMe2)3⁺_into_these_in_ωB97M-V_eV": 2.94}, {"dissociative ionisation": "e⁻ + Hf(MeCp)(NMe2)3 → Hf(NMe2)3 + MeCp⁺ + 2 e⁻", "eV": {"ωB97M-V": 12.42, "PBE0-D3(BJ)": 12.06, "r²SCAN-D4": 11.88, "B2GP-PLYP-D3(BJ)": 12.36}, "agreement": "They agree on its sign, and span 0.54 eV (4% of ωB97M-V's).", "of_which_eV": {"zero-point": -0.12, "spin–orbit": 0.03}, "dissociation_energy_of_Hf(MeCp)(NMe2)3⁺_into_these_in_ωB97M-V_eV": 5.71}, {"dissociative attachment": "e⁻ + Hf(MeCp)(NMe2)3 → Hf(NMe2)3⁻ + MeCp", "eV": {"ωB97M-V": 4.3, "PBE0-D3(BJ)": 4.06, "r²SCAN-D4": 3.96, "B2GP-PLYP-D3(BJ)": 4.27}, "agreement": "They agree on its sign, and span 0.34 eV (8% of ωB97M-V's).", "of_which_eV": {"zero-point": -0.24, "spin–orbit": 0.05}}, {"dissociative attachment": "e⁻ + Hf(MeCp)(NMe2)3 → Hf(NMe2)3 + MeCp⁻", "eV": {"ωB97M-V": 2.82, "PBE0-D3(BJ)": 2.62, "r²SCAN-D4": 2.53, "B2GP-PLYP-D3(BJ)": 2.83}, "agreement": "They agree on its sign, and span 0.30 eV (11% of ωB97M-V's).", "of_which_eV": {"zero-point": -0.17, "spin–orbit": 0.03}}, {"ion pair": "e⁻ + Hf(MeCp)(NMe2)3 → Hf(NMe2)3⁺ + MeCp⁻ + e⁻", "eV": {"ωB97M-V": 8.05, "PBE0-D3(BJ)": 7.85, "r²SCAN-D4": 7.78, "B2GP-PLYP-D3(BJ)": 7.99}, "agreement": "They agree on its sign, and span 0.27 eV (3% of ωB97M-V's).", "of_which_eV": {"zero-point": -0.1, "spin–orbit": 0.0}}]}, {"parts": [{"species": "Hf(MeCp)(NMe2)2", "name": "bis(dimethylamido)(methylcyclopentadienyl)hafnium", "spins": {"Hf(MeCp)(NMe2)2": "doublet", "Hf(MeCp)(NMe2)2⁺": "singlet", "Hf(MeCp)(NMe2)2⁻": "singlet"}, "in_ωB97M-V_eV": {"adiabatic ionisation energy": 5.16, "adiabatic electron affinity": 0.01}}, {"species": "NMe2", "name": "dimethylaminyl radical", "spins": {"NMe2": "doublet", "NMe2⁺": "singlet", "NMe2⁻": "singlet"}, "in_ωB97M-V_eV": {"adiabatic ionisation energy, to NMe2⁺ (rearranged)": 5.76, "adiabatic electron affinity": 0.47}, "notes": ["NMe2⁺ has 1 stretched or broken C–H bond (1.97 Å) and 1 new N–H contact at a bonding distance (1.02 Å).", "In the search's def2-SVP, the lowest form with the neutral's bonds is a triplet 3.2 eV higher, which may not be a minimum."]}], "thresholds": [{"bond dissociation energy at 0 K": "Hf(MeCp)(NMe2)3 → Hf(MeCp)(NMe2)2 + NMe2", "eV": {"ωB97M-V": 3.93, "PBE0-D3(BJ)": 3.73, "r²SCAN-D4": 3.65, "B2GP-PLYP-D3(BJ)": 4.0}, "agreement": "They agree on its sign, and span 0.35 eV (9% of ωB97M-V's).", "of_which_eV": {"zero-point": -0.13, "spin–orbit": 0.04}}, {"dissociative ionisation": "e⁻ + Hf(MeCp)(NMe2)3 → Hf(MeCp)(NMe2)2⁺ + NMe2 + 2 e⁻", "eV": {"ωB97M-V": 9.08, "PBE0-D3(BJ)": 8.89, "r²SCAN-D4": 8.85, "B2GP-PLYP-D3(BJ)": 9.09}, "agreement": "They agree on its sign, and span 0.24 eV (3% of ωB97M-V's).", "of_which_eV": {"zero-point": -0.06, "spin–orbit": 0.01}, "dissociation_energy_of_Hf(MeCp)(NMe2)3⁺_into_these_in_ωB97M-V_eV": 2.37}, {"dissociative ionisation": "e⁻ + Hf(MeCp)(NMe2)3 → Hf(MeCp)(NMe2)2 + NMe2⁺ (rearranged) + 2 e⁻", "eV": {"ωB97M-V": 9.68, "PBE0-D3(BJ)": 9.62, "r²SCAN-D4": 9.64, "B2GP-PLYP-D3(BJ)": 9.73}, "agreement": "They agree on its sign, and span 0.11 eV (1% of ωB97M-V's).", "of_which_eV": {"zero-point": 0.02, "spin–orbit": 0.04}, "dissociation_energy_of_Hf(MeCp)(NMe2)3⁺_into_these_in_ωB97M-V_eV": 2.97}, {"dissociative attachment": "e⁻ + Hf(MeCp)(NMe2)3 → Hf(MeCp)(NMe2)2⁻ + NMe2", "eV": {"ωB97M-V": 3.91, "PBE0-D3(BJ)": 3.7, "r²SCAN-D4": 3.59, "B2GP-PLYP-D3(BJ)": 3.86}, "agreement": "They agree on its sign, and span 0.32 eV (8% of ωB97M-V's).", "of_which_eV": {"zero-point": -0.24, "spin–orbit": 0.03}}, {"dissociative attachment": "e⁻ + Hf(MeCp)(NMe2)3 → Hf(MeCp)(NMe2)2 + NMe2⁻", "eV": {"ωB97M-V": 3.46, "PBE0-D3(BJ)": 3.34, "r²SCAN-D4": 3.25, "B2GP-PLYP-D3(BJ)": 3.53}, "agreement": "They agree on its sign, and span 0.28 eV (8% of ωB97M-V's).", "of_which_eV": {"zero-point": -0.21, "spin–orbit": 0.04}}, {"ion pair": "e⁻ + Hf(MeCp)(NMe2)3 → Hf(MeCp)(NMe2)2⁺ + NMe2⁻ + e⁻", "eV": {"ωB97M-V": 8.62, "PBE0-D3(BJ)": 8.49, "r²SCAN-D4": 8.45, "B2GP-PLYP-D3(BJ)": 8.63}, "agreement": "They agree on its sign, and span 0.18 eV (2% of ωB97M-V's).", "of_which_eV": {"zero-point": -0.14, "spin–orbit": 0.01}}]}], "notes": ["In ωB97M-V the lowest dissociative ionisation here is e⁻ + Hf(MeCp)(NMe2)3 → Hf(MeCp)(NMe2)2⁺ + NMe2 + 2 e⁻, at 9.08 eV. It's the lowest in the other methods too.", "In ωB97M-V the lowest dissociative attachment here is e⁻ + Hf(MeCp)(NMe2)3 → Hf(NMe2)3 + MeCp⁻, at 2.82 eV. It's the lowest in the other methods too."]}, "structures": [{"species": "Hf(MeCp)(NMe2)3", "spin": "singlet", "in_ωB97X-D3(BJ)": {"parts": [{"part": "Hf", "count": 1, "Hirshfeld_charge_e": 0.63}, {"part": "MeCp", "count": 1, "distances_Å": {"Hf–C": [2.525, 2.528, 2.534, 2.537, 2.551]}, "Hirshfeld_charge_e": -0.05}, {"part": "NMe2", "count": 1, "distances_Å": {"Hf–N": 2.064}, "Hirshfeld_charge_e": -0.21}, {"part": "NMe2", "count": 2, "distances_Å": {"Hf–N": 2.051}, "Hirshfeld_charge_e": -0.19}], "angles_degrees": {"MeCp–Hf–N": [112, 116, 117], "N–Hf–N": [103, 105]}, "zero_point_energy_eV": 9.761, "atoms_Å": "Hf 0.000 0.000 0.000; C 1.883 0.822 1.489; C 1.890 1.646 0.329; C 2.992 1.712 -0.695; C 0.690 2.404 0.345; C -0.055 2.044 1.498; C 0.691 1.070 2.210; H 2.666 0.114 1.762; H 3.910 2.129 -0.251; H 3.236 0.713 -1.089; H 2.709 2.357 -1.540; H 0.387 3.126 -0.415; H -1.030 2.443 1.778; H 0.391 0.578 3.135; C 1.808 -2.415 0.434; N 1.196 -1.580 -0.577; C 1.583 -1.966 -1.915; H 2.915 -2.326 0.449; H 1.440 -2.146 1.439; H 1.569 -3.487 0.281; H 1.072 -1.340 -2.662; H 1.319 -3.021 -2.131; H 2.677 -1.869 -2.082; C -0.111 1.206 -2.801; N -0.886 0.562 -1.763; C -2.300 0.543 -2.073; H 0.965 1.186 -2.561; H -0.400 2.268 -2.947; H -0.229 0.696 -3.779; H -2.865 0.060 -1.262; H -2.708 1.567 -2.203; H -2.507 -0.011 -3.010; C -2.273 -0.572 2.259; N -1.534 -0.862 1.053; C -2.001 -2.097 0.437; H -1.947 0.376 2.708; H -3.360 -0.487 2.058; H -2.149 -1.369 3.022; H -1.444 -2.309 -0.491; H -1.867 -2.969 1.107; H -3.076 -2.041 0.173"}}, {"species": "Hf(MeCp)(NMe2)3⁺", "spin": "doublet", "⟨S²⟩_in_ωB97M-V": 0.76, "starts_relaxed": {"by the learned potential": 36, "by DFT": 3}, "in_ωB97X-D3(BJ)": {"parts": [{"part": "Hf", "count": 1, "Hirshfeld_charge_e": 0.63, "Hirshfeld_spin": -0.01}, {"part": "MeCp", "count": 1, "distances_Å": {"Hf–C": [2.468, 2.478, 2.481, 2.504, 2.515]}, "Hirshfeld_charge_e": 0.13, "Hirshfeld_spin": 0.06}, {"part": "NMe2", "count": 1, "distances_Å": {"Hf–N": 2.006}, "Hirshfeld_charge_e": -0.05, "Hirshfeld_spin": 0.01}, {"part": "NMe2", "count": 1, "distances_Å": {"Hf–N": 2.033}, "Hirshfeld_charge_e": -0.08, "Hirshfeld_spin": 0.03}, {"part": "NMe2", "count": 1, "distances_Å": {"Hf–N": 2.249}, "Hirshfeld_charge_e": 0.37, "Hirshfeld_spin": 0.9}], "angles_degrees": {"MeCp–Hf–N": [107, 112, 121], "N–Hf–N": [102, 103, 110]}, "zero_point_energy_eV": 9.773, "atoms_Å": "Hf 0.000 0.000 0.000; C 1.325 2.091 0.120; C 0.224 2.360 -0.732; C -0.868 3.368 -0.508; C 0.387 1.539 -1.890; C 1.597 0.809 -1.766; C 2.172 1.135 -0.516; H 1.510 2.568 1.084; H -0.628 4.300 -1.044; H -1.836 3.006 -0.882; H -0.975 3.614 0.557; H -0.294 1.517 -2.742; H 1.999 0.103 -2.493; H 3.121 0.763 -0.128; C -0.578 -1.700 -2.736; N -0.558 -1.407 -1.317; C -1.108 -2.497 -0.515; H 0.020 -2.601 -2.968; H -0.167 -0.860 -3.311; H -1.608 -1.885 -3.090; H -2.159 -2.717 -0.771; H -0.522 -3.427 -0.632; H -1.096 -2.244 0.567; C -2.901 -0.067 1.147; N -1.530 0.415 1.273; C -1.407 1.362 2.371; H -3.217 -0.628 2.045; H -3.603 0.776 1.015; H -3.011 -0.726 0.274; H -1.617 0.880 3.344; H -0.390 1.785 2.422; H -2.111 2.207 2.261; C 2.151 -2.290 0.801; N 1.434 -1.144 1.301; C 1.728 -0.783 2.664; H 1.956 -2.430 -0.270; H 3.235 -2.174 0.978; H 1.827 -3.193 1.351; H 1.142 0.089 2.977; H 1.496 -1.633 3.333; H 2.806 -0.567 2.775"}}], "notes_on_the_results": {"doubts": ["The methods disagree on the spin of MeCp⁺: the singlet is lower in ωB97M-V, by up to 0.04 eV. The relaxed MeCp⁺ is taken as the triplet in every method."]}, "run_times": ["ωB97X-D3(BJ) relaxations of a neutral species, with its vibrations, and its single points in four functionals and with spin–orbit coupling, and its ions at that structure, its Hartree–Fock orbitals and its dipole in small fields, in PySCF (41 atoms): 3,698 s on 32 vCPUs (AMD EPYC).", "search over the ions' shapes, conformers and spins, with the learned potential OrbMol-v2, 5 runs (9 to 41 atoms): 78 to 751 s each on 4 vCPUs (AMD EPYC).", "ωB97X-D3(BJ) relaxations of a cation, with its vibrations, and its single points in four functionals and with spin–orbit coupling, in PySCF (41 atoms): 4,053 s on 32 vCPUs (AMD EPYC).", "ωB97X-D3(BJ) relaxations of an anion, in PySCF (41 atoms): 5,624 s on 32 vCPUs (AMD EPYC).", "ωB97X-D3(BJ) relaxations of a neutral species, with its vibrations, and its single points in four functionals and with spin–orbit coupling, and its ions at that structure, its Hartree–Fock orbitals and its dipole in small fields, in PySCF, 2 runs (28 to 32 atoms): 3,734 to 4,192 s each on 16 vCPUs (AMD EPYC).", "ωB97X-D3(BJ) relaxations of a cation, with its vibrations, and its single points in four functionals and with spin–orbit coupling, in PySCF, 2 runs (28 to 32 atoms): 1,725 to 3,191 s each on 16 vCPUs (AMD EPYC).", "ωB97X-D3(BJ) relaxations of an anion, with its vibrations, and its single points in four functionals and with spin–orbit coupling, in PySCF, 2 runs (28 to 32 atoms): 2,866 to 4,766 s each on 16 vCPUs (AMD EPYC).", "ωB97X-D3(BJ) relaxations of a neutral species, with its vibrations, and its single points in four functionals and with spin–orbit coupling, and its ions at that structure, its Hartree–Fock orbitals and its dipole in small fields, in PySCF, 2 runs (9 to 13 atoms): 333 to 669 s each on 4 vCPUs (AMD EPYC).", "ωB97X-D3(BJ) relaxations of a cation, with its vibrations, and its single points in four functionals and with spin–orbit coupling, in PySCF, 2 runs (9 to 13 atoms): 185 to 481 s each on 4 vCPUs (AMD EPYC, Intel Xeon).", "ωB97X-D3(BJ) relaxations of an anion, with its vibrations, and its single points in four functionals and with spin–orbit coupling, in PySCF, 2 runs (9 to 13 atoms): 236 to 534 s each on 4 vCPUs (AMD EPYC)."]}